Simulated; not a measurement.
{"property": "capture of carriers at a defect's level", "host": "monoclinic HfO₂", "formula": "HfO2", "space_group": "P2_1/c", "defect": "S on a site of O next to Y on a site of Hf", "symbol": "S_O–Y_Hf", "level": "(+2/+1)", "lies_on": "site 2 of O's 2 kinds (3 Hf at a mean 2.08 Å in the crystal)", "series": ["Capture at the levels of S_O–Y_Hf in monoclinic HfO₂", "Capture at the (+2/+1) level of S_O in monoclinic HfO₂, alone and with a neighbouring defect", "Capture at the (+2/+1) level of Y_Hf in monoclinic HfO₂, alone and with a neighbouring defect"], "method": "Every value is calculated by DFT, and not measured, in our plane-wave PAW DFT code. Each is under its method's name: the screened hybrid HSE06; DD-r²SCAN, which is r²SCAN with a share of 1/ε∞ = 0.22 of unscreened exact exchange; the middle-range hybrid HISS; or plain r²SCAN, whose gap is too narrow. The cell has 144 sites, on r²SCAN's lattice, with one mean-value k-point and smooth cutoffs centred on 510 eV (HSE06 and HISS) and 540 eV (DD-r²SCAN and r²SCAN). Each charge's start came from a search of many sites, shapes and spins in r²SCAN and HSE06, on an earlier build. HSE06 relaxed those starts. To find two states that a downhill path joins, one charge's structure is then given the other charge and relaxed. Each method relaxed both states at those spins, and followed each along the line through the minima, with closed shells kept unpolarised. Lower electronic states were searched for at both minima's structures, and not at the other points. The points take a looser SCF tolerance than the default, which moved a test's energy by under 0.2 meV. Where the carrier leaves its orbital on the defect, the difference of the two curves is extended as a straight line. Levels have Kumagai and Oba's correction (Phys. Rev. B 89, 195205), and count from that method's own band edges. The ions beyond the cell are added, as a second vibration that a point charge displaces, to the relaxation energies, Huang–Rhys factors, light, barriers and cross-sections. Cross-sections follow Alkauskas, Yan and Van de Walle (Phys. Rev. B 90, 075202), on each method's anharmonic curves. All take HSE06's electron–phonon coupling with the bands within 26 meV of the edge, uncorrected for the cell's charge, and a point charge's Sommerfeld factor at HSE06's harmonic mean mass. That analysis is by our own code. There is no spin–orbit coupling, dispersion term, vibrational entropy or narrowing of the gap by vibrations.", "lab_check": {"result": "This kind missed most of the marks that were set before it was compared with measurements. Only its levels passed. The figures are HSE06's, mostly for Si, Ge and GaN, and no gate oxide or silicon nitride was checked.", "levels": "Passed in HSE06 and DD-r²SCAN, and missed in the other two. 55 of 57 were found, and missed by 0.13 eV on average (10% of the gap), and by up to 0.67. DD-r²SCAN's missed by 0.13, HISS's by 0.18 and r²SCAN's by 0.28. Differences within a host missed by 0.14 eV, which is 90% of their mean size, though those over 0.2 eV had the right sign in 93% of pairs. The only three in oxides (Ga₂O₃ and ZnO) were all about 0.4 eV too shallow (34 to 71% of their depth). HSE06's gaps of GaN and AlN are 8% too narrow, and the other hybrids' 5 to 16% too wide. Oxides' gaps may be further off.", "relaxation_energies": "Missed. 20 were too large by 0.17 eV on average (53% of the measured mean), as an offset and not a factor, and the other hybrids' were larger still. In GaN about 0.07 eV of that comes from how the measured ones are defined. Changes within a host were good to 28%, and those over 0.1 eV had the right sign in 96% of pairs. Ten phonon energies were 37% too low, largely as they leave out the ions beyond the cell.", "light": "Missed. All 16 energies were too low, by 0.45 eV on average (17%; DD-r²SCAN's missed by 12% and HISS's by 11%) and by up to 1.3 in ZnO, though changes over 0.2 eV within a host all had the right sign. Ten widths in GaN were within 11% on average, but their order was unreliable.", "cross_sections": "Missed badly. 30 of 44 got a value. The 16 that release under three times their relaxation energy were off by a median factor of 10, and by up to 10⁵. The other 14 were off by a median factor of about 6,000, and by up to 10¹⁰ or more, nearly all too low, as were all 7 at attractive centres.", "barriers": "Missed. The cross-sections' own had a value for only 11, which missed by 0.02 eV on average, or as much as their size. Of the 16 classical barriers on the curves, 8 were under 0.1 eV, and the rest were 0.12 to 2.3 eV. So a high barrier or a small cross-section here doesn't show that the real capture is slow."}, "known_error": "A random sample, of 69 levels of 25 defects, was repeated in HSE06 in a cell about twice as large, at one k-point. In gaps over 2 eV the levels moved by 0.3% of the gap on average, the relaxation energies by 1.5% of their mean and the barriers by 5% of theirs. In narrower gaps those were 1.3%, 7% and 27%, the last mostly in a few cases. Cross-sections typically moved under twofold, but at worst by over 10⁵ (in Ge). By the later, fuller set of those repeats, about one in nine distances between the minima, and one in seven Huang–Rhys factors, moved by 10% or more. Searching 26 crossings in all coordinates changed their barriers by about 20% of their mean, and lowered 5 by over 0.1 eV. In a small cell, VASP's HSE06 repeated 172 sums of the two relaxation energies to 0.3% of their mean in the wider gaps, and to 0.5% in the narrower. In one more it ended in another electronic state, and was 55% higher. A barrier that rests on an extended curve is rough. Searching 61 defects again, with three times the random moves, found a lower state at 7 of their 183 stable charges (4%).", "definitions": "Q is the mass-weighted distance along the straight line from the higher charge's minimum (x = 0) to the lower's (x = 1). A charge's relaxation energy is its energy at the other's structure above its own minimum. Its phonon energy is from the cell's curvature along Q about that minimum, and its Huang–Rhys factor counts the phonons in its relaxation. A barrier on the curves is the least classical energy at which the two states meet, with the carrier at its band's edge. Tunnelling or a crossing off the line can make a real activation energy far lower, and a repulsive centre's field adds to it. Marcus's is (released − λ)²/4λ, for the mean relaxation energy λ, where the two are within twofold. A capture is inverted if it releases more than the final charge's relaxation energy. Light's energies are vertical ones, between the level and that band's edge. They're given where they lie in the gap and both charges keep the carrier on the defect, and don't show that it glows. A width is at half height, for a Gaussian. It takes one vibration along the line for all those in the cell, and so is narrower than they would give wherever soft and stiff ones both take part. A cross-section is for direct capture by many phonons alone, into one final structure, and is the coefficient over √(3kT/m), with the density-of-states mass. It leaves out capture through excited or hydrogen-like states, other vibrations, Auger capture and light, so a real one can be far larger. The carrier is taken to be in its band, though many oxides trap holes by themselves. A host's atom between the sites, with an empty site beside it, has sometimes just swung aside by about 1 Å, with its bonds whole. A small v is a vacancy.", "notes_with_values_in_HSE06_unless_they_name_another_method": ["In this host HSE06 traps a hole with no defect, about 0.11 eV from its band's edge. So a defect binds one only by as much as its level is deeper than that.", "Some of these results are doubtful; see the notes after them."], "band_gap_eV": {"HSE06": 5.72, "DD-r²SCAN": 6.58, "HISS": 6.58, "r²SCAN": 4.59}, "level_above_valence_band_eV": {"HSE06": 1.28, "DD-r²SCAN": 1.7, "HISS": 1.72, "r²SCAN": 0.62}, "distance_between_the_minima_u½Å": {"HSE06": 3.23, "DD-r²SCAN": 3.32, "HISS": 3.37, "r²SCAN": 2.99}, "longest_move_of_an_atom_Å": {"HSE06": 0.33, "DD-r²SCAN": 0.34, "HISS": 0.36, "r²SCAN": 0.29}, "part_of_each_relaxation_energy_from_ions_beyond_the_cell_eV": 0.28, "states": [{"charge": 2, "net_spin_μB": 1, "structure_in_HSE06": "One Y lies on a 7-fold site of Hf, with 6 O at 2.13 to 2.36 Å and 1 S at 2.73 Å. A 3-fold site of O is empty, 2.25 Å from the Y and 1.53 Å from the S. Those two atoms are 2.73 Å apart.", "relaxation_is_a_rough_one_from_an_extended_curve_in": "r²SCAN", "relaxation_energy_eV": {"HSE06": 1.1, "DD-r²SCAN": 1.16, "HISS": 1.23, "r²SCAN": 0.95}, "phonon_energy_meV": {"HSE06": 28, "DD-r²SCAN": 28, "HISS": 29, "r²SCAN": 27}, "Huang_Rhys_factor": {"HSE06": 32.0, "DD-r²SCAN": 34.0, "HISS": 36.0, "r²SCAN": 28.0}}, {"charge": 1, "net_spin_μB": 0, "structure_in_HSE06": "One Y lies on a 7-fold site of Hf, with 6 O at 2.13 to 2.35 Å and 1 S at 2.58 Å. One S lies between the sites, with 1 O at 1.69 Å, 2 Hf at 2.48 to 2.56 Å and 1 Y at 2.58 Å. A 3-fold site of O is empty, 2.27 Å from the Y and 1.43 Å from the S. Those two atoms are 2.58 Å apart.", "relaxation_energy_eV": {"HSE06": 1.4, "DD-r²SCAN": 1.49, "HISS": 1.6, "r²SCAN": 1.21}, "phonon_energy_meV": {"HSE06": 30, "DD-r²SCAN": 30, "HISS": 31, "r²SCAN": 29}, "Huang_Rhys_factor": {"HSE06": 41.0, "DD-r²SCAN": 44.0, "HISS": 46.0, "r²SCAN": 35.0}}], "electron_capture": {"reaction": "S_O–Y_Hf(+2) + e⁻ → S_O–Y_Hf(+1)", "centre": "attractive", "energy_released_eV": {"HSE06": 4.44, "DD-r²SCAN": 4.88, "HISS": 4.86, "r²SCAN": 3.97}, "barrier_on_the_curves_eV": {"DD-r²SCAN": "over 2.5", "HISS": "over 2.5"}, "Marcus's_barrier_eV": {"HSE06": 2.04, "DD-r²SCAN": 2.38, "HISS": 2.09, "r²SCAN": 1.93}, "emitted_light_eV": {"HSE06": 3.04, "DD-r²SCAN": 3.39, "HISS": 3.26, "r²SCAN": 2.76}, "its_width_at_0_K_eV": {"HSE06": 0.57, "DD-r²SCAN": 0.59, "HISS": 0.61, "r²SCAN": 0.55}, "absorbed_light_that_frees_the_carrier_eV": {"HSE06": 5.54, "DD-r²SCAN": 6.04, "HISS": 6.09}, "doubts_on_the_cross_section": "In HSE06 the capture releases over three times its relaxation energy, where one vibration gives far too little, and other routes usually take over. An attractive centre often captures much faster through its hydrogen-like states.", "direct_multiphonon_cross_section_at_300_K_cm²": {"HSE06": "under 1e-24", "DD-r²SCAN": "under 1e-24", "HISS": "under 1e-24", "r²SCAN": "under 1e-24"}, "in_HSE06": {"coupling_eV_per_u½Å": 0.021, "coupling_taken_at": "S_O–Y_Hf(+1)", "Sommerfeld_factor_at_300_K": 21.0}}, "hole_capture": {"reaction": "S_O–Y_Hf(+1) + h⁺ → S_O–Y_Hf(+2)", "centre": "repulsive", "energy_released_eV": {"HSE06": 1.28, "DD-r²SCAN": 1.7, "HISS": 1.72, "r²SCAN": 0.62}, "barrier_rests_on_an_extended_curve_in": "r²SCAN", "barrier_on_the_curves_eV": {"HSE06": 0.01, "DD-r²SCAN": 0.09, "HISS": 0.07, "r²SCAN": 0.03}, "Marcus's_barrier_eV": {"HSE06": 0.0, "DD-r²SCAN": 0.03, "HISS": 0.02, "r²SCAN": 0.05}, "emitted_light_eV": {"HSE06": 0.18, "DD-r²SCAN": 0.54, "HISS": 0.48}, "absorbed_light_that_frees_the_carrier_eV": {"HSE06": 2.67, "DD-r²SCAN": 3.19, "HISS": 3.32, "r²SCAN": 1.83}, "doubts_on_the_cross_section": "The coupling along the line is very weak, as it is where symmetry forbids it, so other vibrations, or a band just past the edge, may carry the capture.", "direct_multiphonon_cross_section_at_300_K_cm²": {"HSE06": 5.5e-19, "DD-r²SCAN": 7.8e-20, "HISS": 1.3e-19, "r²SCAN": 1.7e-19}, "its_range_among_the_hybrids_in_decades": 0.8, "in_HSE06": {"coupling_eV_per_u½Å": 0.0033, "coupling_taken_at": "S_O–Y_Hf(+2)", "Sommerfeld_factor_at_300_K": 0.0014, "coefficient_at_300_K_cm³_per_s": 3.6e-12, "cross_section_cm²": {"150 K": 7.6e-20, "450 K": 1.3e-18}, "its_activation_energy_near_300_K_eV": 0.06}}, "agreement_between_methods": {"the_level_lies": {"in the gap's lower half": "HSE06, DD-r²SCAN, HISS and r²SCAN"}, "the_lower_barrier_on_the_curves_is": {"the hole's": "HSE06, DD-r²SCAN, HISS and r²SCAN"}, "the_electron's_capture_is": {"inverted": "HSE06, DD-r²SCAN, HISS and r²SCAN"}, "the_hole's_capture_is": {"inverted": "HSE06, DD-r²SCAN and HISS", "not inverted": "r²SCAN"}, "range_of_λ_among_the_hybrids_as_percent_of_its_mean": 13}, "atoms_in_HSE06": {"orbital_that_takes_the_carrier": "By Löwdin's projections at x = 0.5 and one k-point, which can make like atoms differ, it has 42% on S1 (mostly p), 22% on O2 (mostly p) and 9% on O1 (mostly p), and 2% on the half of the atoms that is furthest from the defect.", "bonds_and_near_distances_that_change_most_Å_from_+2_to_+1": ["O2–S1 1.960 → 2.465", "Y1–S1 2.735 → 2.576", "Hf4–S1 3.340 → 3.488", "Hf5–S1 3.345 → 3.453", "Hf6–S1 3.420 → 3.314", "O2–Hf5 2.169 → 2.068"], "columns": "atom | place at x = 0, in Å from the defect's middle | move to x = 1, in Å | moments at x = 0 and 1, in μB | Bader charges likewise", "nearest_atoms": ["Y1 | -0.81 -1.37 0.00 | -0.02 -0.02 -0.01 | 0.04 0.00 | 2.23 2.20", "S1 | 0.35 1.01 0.69 | -0.04 -0.19 -0.03 | 0.40 0.00 | 0.29 -0.11", "O1 | 0.26 -0.27 1.79 | -0.07 -0.13 0.04 | 0.13 0.00 | -1.25 -1.27", "O2 | 0.96 2.83 0.29 | 0.17 0.27 -0.10 | 0.23 0.00 | -1.18 -1.34", "O3 | -1.48 -2.75 -1.48 | -0.01 -0.02 -0.02 | 0.00 0.00 | -1.41 -1.41", "O4 | 1.17 -2.17 0.29 | 0.00 -0.03 0.00 | 0.00 0.00 | -1.38 -1.38", "O5 | -1.88 -2.77 1.26 | -0.01 -0.02 0.01 | 0.00 0.00 | -1.40 -1.41", "O6 | -1.71 -0.07 -1.63 | -0.05 -0.02 -0.02 | 0.01 0.00 | -1.42 -1.42", "Hf1 | -0.34 1.09 -2.70 | -0.01 -0.01 0.02 | 0.01 0.00 | 2.74 2.74", "O7 | -2.33 0.00 1.11 | -0.04 -0.01 -0.01 | 0.00 0.00 | -1.41 -1.41", "Hf2 | 2.53 1.45 -0.45 | -0.08 0.05 0.06 | 0.02 0.00 | 2.68 2.68", "O8 | 1.45 2.00 -2.17 | -0.01 -0.02 -0.02 | 0.00 0.00 | -1.38 -1.38", "O9 | 0.51 2.18 2.98 | 0.01 0.01 0.01 | 0.05 0.00 | -1.33 -1.35", "Hf3 | -1.28 1.10 2.71 | 0.04 0.00 -0.03 | 0.01 0.00 | 2.74 2.73", "Hf4 | 1.75 3.62 2.23 | -0.02 -0.01 -0.05 | 0.01 0.00 | 2.78 2.77", "Hf5 | -0.80 4.08 0.03 | 0.10 -0.02 -0.01 | 0.01 0.00 | 2.77 2.77", "Hf6 | 1.90 -1.65 2.19 | -0.01 -0.01 0.00 | 0.01 0.00 | 2.76 2.76"]}, "curves_in_HSE06": {"columns": "x | Q in u½Å | the cell's energy in eV above its own minimum, of S_O–Y_Hf(+2) | of S_O–Y_Hf(+1). Brackets mark a point that the curve leaves out, as one charge's electrons are changing their state there or before it, and a dash one that wasn't obtained.", "points": ["-1.11 | -3.57 | 2.705 | 6.096", "-0.91 | -2.95 | 1.496 | 4.564", "-0.69 | -2.22 | 0.684 | 3.315", "-0.40 | -1.28 | 0.184 | 2.188", "0.00 | 0.00 | 0.000 | 1.112", "0.25 | 0.81 | 0.058 | 0.624", "0.50 | 1.61 | 0.220 | 0.276", "0.75 | 2.42 | 0.476 | 0.069", "1.00 | 3.23 | 0.817 | 0.000", "1.36 | 4.38 | 1.428 | 0.137", "1.75 | 5.64 | (2.077) | 0.596", "2.15 | 6.95 | – | 1.399", "2.57 | 8.31 | – | 2.605"]}, "host_crystal": {"primitive_cell_Å": ["5.1136 0.0000 -0.0068", "0.0000 5.1816 0.0000", "-0.8647 0.0000 5.2237"], "supercell_matrix": [[-1, 2, -1], [1, 2, 1], [2, -1, -1]], "nearest_image_Å": 12.4, "means_over_directions_in_r²SCAN": {"optical_permittivity": 4.55, "static_permittivity": 17.6, "mean_longitudinal_optical_phonon_meV": 83}, "masses_of_one_band_and_valley_in_HSE06": {"electron": {"density_of_states": 1.6, "harmonic_mean": 1.3}, "hole": {"density_of_states": 3.1, "harmonic_mean": 2.7}}}, "notes_on_the_results": {"notes_with_values_in_HSE06_unless_they_name_another_method": ["In S_O–Y_Hf(+2), S has left its site.", "S_O–Y_Hf(+2) is never the lowest charge (a negative U), by at least 0.47 eV: +3 and +1 are equal at 1.70 eV from the valence band's edge.", "This S_O–Y_Hf(+1) lies 0.05 eV above the lowest that was found at that charge. The level between the two charges' lowest states is at 1.23 eV from the valence band's edge.", "In S_O–Y_Hf(+1), S has left its site.", "When the lowest S_O–Y_Hf(+1) was given a hole, it relaxed to a state 0.08 eV above the lowest S_O–Y_Hf(+2)."]}, "run_times": ["HSE06 relaxation and search for lower electronic states in our DFT code, 4 runs (144 atoms): 32 to 44 s each on one H100.", "HSE06 in our DFT code: both charges' relaxations, the points of both curves, and the searches for lower electronic states (144 atoms): 218 s on one H100.", "HSE06 relaxation of the perfect supercell, and band edges in the primitive cell, in our DFT code (144 atoms): 19 s on one H200.", "HSE06 electron–phonon couplings with the band edges in our DFT code (144 atoms): 173 s on one H100.", "DD-r²SCAN in our DFT code: both charges' relaxations, the points of both curves, and the searches for lower electronic states (144 atoms): 283 s on one H100.", "DD-r²SCAN relaxation of the perfect supercell, and band edges in the primitive cell, in our DFT code (144 atoms): 17 s on one H200.", "HISS in our DFT code: both charges' relaxations, the points of both curves, and the searches for lower electronic states (144 atoms): 311 s on one H100.", "HISS relaxation of the perfect supercell, and band edges in the primitive cell, in our DFT code (144 atoms): 49 s on one H200.", "r²SCAN in our DFT code: both charges' relaxations, the points of both curves, and the searches for lower electronic states (144 atoms): 1,258 s on 32 vCPUs (Intel Xeon 6975P-C).", "r²SCAN relaxation of the perfect supercell, and band edges in the primitive cell, in our DFT code (144 atoms): 20 s on 32 vCPUs (AMD EPYC)."]}